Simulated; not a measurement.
{"formula": "BiPoBr", "space_group": "P3m1", "property": "refractive index and optical absorption", "method": {"name": "r²SCAN+rVV10 by independent particles, moved to HSE06's gap, without excitons, local fields, phonons or spin–orbit coupling", "program": "dft", "known_error": "In our test on PbTe, whose gap spin–orbit coupling nearly closes, this method falsely made it a solar cell of 28% efficiency."}, "notes": ["Local fields would lower the index and the absorption most for light polarised perpendicular to its layers. In our tests on four layered semiconductors, that index less the one within the layers was 0.2 to 0.6 too high, so a large birefringence may be half the real one, and a small one many times too small or of the wrong sign. If p, d or f levels of Bi and Po form a band edge, spin–orbit coupling mixes them, which can shrink the spread between polarisations.", "The onsets share the error of HSE06's gap. In our tests on 56 compounds of Tl, Pb or Bi, HSE06 without spin–orbit coupling missed the measured gap by 0.5 eV on average, and was usually too wide.", "The remaining notes are on the crystal's structure and ground state.", "Nearly all the compounds of Po from which the hull is built are copies of like elements' compounds, so a missing competing phase is likelier than usual.", "Without spin–orbit coupling, the gap in r²SCAN+rVV10 of a compound of Pb, Bi or Po can be far wider than the real one, as it is in PbTe and Bi₂Te₃.", "With spin–orbit coupling a gap in r²SCAN+rVV10 is usually too narrow, so it needn't be nearer the real one than the gap without."], "caution": "Some of these results are doubtful; see the notes after them.", "structure": {"cell": {"a": 4.341, "c": 6.566}, "sites": [["Bi", "1a", 0, 0, 0], ["Po", "1b", "1/3", "2/3", 0.2756], ["Br", "1c", "2/3", "1/3", 0.7106]], "relaxed_in": "r²SCAN+rVV10", "starting_structure": "a guess, made by putting other elements into another crystal's structure, with its cell estimated from like compounds, by learned potentials and a fit to DFT's volumes"}, "values": {"refractive_index_at_long_wavelengths": 3.41, "electronic_permittivity": 11.6, "refractive_index_at_589_nm": 4.39, "refractive_index_at_589_nm_by_polarisation": {"across c": 4.65, "along c": 3.82}, "birefringence_at_long_wavelengths": 0.282, "birefringence_at_589_nm": 0.825, "abbe_number": null, "onset_of_direct_absorption_at_1_per_μm_eV": 1.52, "onset_above_band_gap_eV": 0.34, "onset_of_direct_absorption_at_10_per_μm_eV": 2.03, "direct_absorption_at_589_nm_per_μm": 12, "efficiency_of_an_ideal_solar_cell_0.5_μm_thick_by_direct_absorption_percent": 25.4}, "ground_state": {"method": "r²SCAN+rVV10", "program": "dft", "energy_above_hull_meV_per_atom": 0, "magnetic_order": "none"}, "notes_on_the_results": {"notes": ["Spin–orbit coupling takes much of HSE06's gap, so this spectrum, which lacks it, may be far from the real one.", "Every transition is moved up by 0.23 eV, which makes the least direct gap 1.17 eV, as in HSE06. That is also its band gap.", "The transition across r²SCAN+rVV10's least direct gap, at A, is allowed: its Kane energy 2|p|²/m is 1.09 eV, as a mean over polarisations (0.00 across c and 3.3 along c).", "Direct absorption that is under 1 per μm, but can still matter in a thick piece, begins at the least direct gap of 1.17 eV.", "Some polarisation reaches 1 per μm at 1.30 eV, and at 1.58 eV all of them do, a spread of 0.28 eV. By axis, it is first reached at 1.58 eV across c and 1.30 eV along c.", "Up to 8 eV, the mean ε₂, smoothed by 0.1 eV, has a peak of 22 at 3.7 eV.", "Light of 589 nm lies above the direct gap, so the index there is the real part of a complex one, which we haven't tested and which can change fast with the wavelength. The mean index rises by 0.4888 from 656 to 486 nm, for an Abbe number of 6.9, which doesn't count, since the crystal absorbs at or near those wavelengths.", "Sunlight (AM1.5G) offers 41.2 mA/cm² above the band gap of 1.17 eV, of which a film 500 nm thick on a mirror, with no reflection at its front, absorbs 31.6. With only the radiative loss of a perfect absorber with that gap, a film's efficiency would be 25.4%.", "Spin–orbit coupling, which is left out, leaves little or no band gap, and may move the onsets too. A solar cell's efficiency could be far from this one."]}, "run_times": {"this_property": ["HSE06 single point with band energies (3 atoms, 144 k-points, bands at 1 k-point): 27 s on 16 vCPUs (Intel Xeon).", "r²SCAN+rVV10 single point with independent-particle optics, 2 runs (3 atoms, 384 k-points): 22 s (1 k-point for the optics, 6 empty bands) and 7.2 min (19 empty bands, k·p interpolation between the k-points) on 4 vCPUs (Intel Xeon).", "Together these used 38 vCPU-minutes."]}}